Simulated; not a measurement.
{"formula": "YScMg", "space_group": "Cmcm", "property": "Bader charges", "method": {"name": "r²SCAN, with Bader's analysis of the density", "program": "our DFT code", "known_error": "In our tests on over 100 crystals, our DFT code's and VASP's mean charges of an element differed by 0.01 e in the median, and by about 0.3 e at most, in perchlorates, where our DFT code's match a calculation with all the electrons."}, "notes": ["A Bader charge is not an oxidation state: in a salt it's usually smaller, and in an alloy it also counts how the atoms share the space.", "Our own script averages the atoms' charges, and gives any maximum of the density on a bond between two like atoms of a non-metal or metalloid to those atoms.", "Electrons between the atoms, as in an electride, count as an atom's unless the density has a maximum there."], "caution": "The crystal's structure or ground state is in some doubt; see the notes after the results.", "structure": {"cell": {"a": 3.535, "b": 16.68, "c": 5.445}, "sites": [["Y", "4c", 0, 0.096, 0.25], ["Sc", "4c", 0, 0.7715, 0.25], ["Mg", "4c", 0, 0.4288, 0.25]], "relaxed_in": "r²SCAN", "starting_structure": "a calculated one from the Alexandria database"}, "values": {"mean_charges_e": {"Y": 0.59, "Sc": 0.23, "Mg": -0.82}, "mean_basin_volumes_Å3": {"Y": 26.4, "Sc": 24.7, "Mg": 29.1}}, "ground_state": {"method": "r²SCAN", "program": "our DFT code", "energy_above_hull_meV_per_atom": 35, "magnetic_order": "ferromagnetic"}, "notes_on_the_results": {"notes": ["The remaining notes are on the crystal's structure and ground state.", "DFT often gives a metal weak moments that the real one lacks, so this one's may not be real."]}, "run_times": {"this_property": ["Our DFT code, r²SCAN single point with Bader charges (6 atoms, 560 k-points, spin-polarised): 2.2 min on 4 vCPUs (Intel Xeon)."]}}